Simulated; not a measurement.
{"formula": "Ti2Mo", "space_group": "C2/m", "property": "electric field gradients and quadrupole couplings", "method": {"name": "r²SCAN", "program": "dft", "known_error": "In our tests on 74 crystals, 83 quadrupole couplings of various elements lay typically 10% from the measured ones, and within 25% four times in five, though small ones can be far off."}, "notes": ["The gradients are for atoms at rest. Vzz is the tensor's principal value of largest size. A coupling is the size of eQVzz/h, for the isotope's tabulated quadrupole moment Q (Stone, IAEA, INDC(NDS)-0833, 2021). A site's number counts its element's sites in the structure's order."], "caution": "Some of these results are doubtful; see the notes after them.", "values": {"sites": {"Ti1": {"Vzz_1e21_V_per_m2": 1.04, "asymmetry": 0.71, "Vzz_axis": "at 57° to its shortest bond (to Mo)", "isotope": "49Ti", "quadrupole_coupling_size_MHz": 6.19, "highest_NQR_line_MHz": 1.26}, "Ti2": {"Vzz_1e21_V_per_m2": -0.88, "asymmetry": 0.5, "Vzz_axis": "towards a neighbouring Mo", "isotope": "49Ti", "quadrupole_coupling_size_MHz": 5.24, "highest_NQR_line_MHz": 1.09}, "Mo": {"Vzz_1e21_V_per_m2": -1.37, "asymmetry": 0.62, "isotope": "95Mo", "quadrupole_coupling_size_MHz": 0.731, "highest_NQR_line_MHz": 0.206}}}, "structure": {"cell": {"a": 9.656, "b": 4.46, "c": 5.567, "beta": 125.16}, "sites": [["Ti", "4i", 0.0241, 0, 0.2711], ["Ti", "4i", 0.3255, 0, 0.8977], ["Mo", "4i", 0.3453, 0, 0.419]], "relaxed_in": "r²SCAN", "starting_structure": "a guess, made by putting other elements into another crystal's structure, and relaxing or resizing it with learned potentials"}, "ground_state": {"method": "r²SCAN", "program": "dft", "energy_above_hull_meV_per_atom": 0, "magnetic_order": "none"}, "notes_on_the_results": {"notes": ["At Mo, a coarser mesh of k-points may change the gradient by up to a quarter, or by 0.04 × 10²¹ V/m² where it is small."]}, "run_times": {"this_property": ["r²SCAN single point with electric field gradients, 2 runs (6 atoms): 13 s (1,944 k-points) and 17 s (3,888 k-points) on 16 vCPUs (AMD EPYC)."]}}